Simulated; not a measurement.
{"formula": "Sc2Ge3", "space_group": "Immm", "property": "relaxed structure and formation energy", "method": {"name": "r²SCAN", "program": "dft", "known_error": "On alloys and other crystals with few anions or none in our tests, it missed measured formation enthalpies by 0.05 eV per atom and volumes by 1.5% on average. Its competing phases and elements may have used one too. Put on one zero, their energies agreed within 0.13 meV per atom in nine of ten, but about one magnetic run in fifty ended in another state."}, "notes": ["A learned potential took the relaxation's first steps, and DFT finished it. No distortion of lower symmetry was looked for, except any that an order of spins or orbitals brings, so the crystal may be unstable against one.", "The hull is built from a list of measured and predicted phases of these elements, in the same method. Most of those were relaxed by a learned potential and then loosely by DFT, which in a few left the potential's cell as it was.", "In our tests the cohesive energies of 22 transition metals missed by 0.4 eV per atom on average, and a compound carries its elements' errors in proportion.", "The states at the Fermi level are averaged over about 0.1 eV.", "A label such as Ge1 counts that element's sites, in the structure's order.", "The formation energy is relative to hcp Sc (ferromagnetic in r²SCAN, unlike the real metal; the moments lower it by about 40 meV per atom) and diamond Ge.", "Our list of phases has no other structure of this formula, so none was compared."], "values": {"formation_energy_eV_per_atom": -0.662, "energy_above_hull_meV_per_atom": 54, "cohesive_energy_eV_per_atom": 4.6, "band_gap_eV": 0.0, "states_at_fermi_level_per_eV_per_atom": 0.45, "unenhanced_sommerfeld_coefficient_mJ_per_K2_per_mol_of_atoms": 1.06, "density_g_per_cm3": 5.41, "volume_Å3_per_atom": 18.89, "magnetic_order": "none", "dimensions_of_bonding": 3, "is_polar": false, "nearest_neighbours_Å": {"Ge–Ge": 2.49, "Sc–Ge": 2.86}, "neighbours": {"Sc": "8 Ge (2 at 2.86, 2 at 2.87 and 4 at 2.90 Å) and 1 Sc at 3.55 Å", "Ge1": "4 Ge at 2.70 Å and 4 Sc at 2.87 Å", "Ge2": "3 Ge (1 at 2.49 and 2 at 2.70 Å) and 6 Sc (2 at 2.86 and 4 at 2.90 Å)"}, "lowest_mixture_of_other_formulas": [{"formula": "ScGe", "space_group": "Cmcm", "share_of_atoms": 0.8, "formation_energy_eV_per_atom": -0.895, "structure_is_from": "the Materials Project"}, {"formula": "Ge", "share_of_atoms": 0.2}], "energy_above_that_mixture_meV_per_atom": 54}, "structure": {"cell": {"a": 3.837, "b": 6.293, "c": 7.821}, "sites": [["Sc", "4i", 0, 0, 0.273], ["Ge", "2b", 0, 0.5, 0.5], ["Ge", "4g", 0, 0.3018, 0]], "relaxed_in": "r²SCAN", "before_relaxation": {"source": "a calculated one from the Alexandria database", "space_group": "Immm", "cell": {"a": 3.868, "b": 6.309, "c": 7.851}, "sites": [["Sc", "4i", 0, 0, 0.2747], ["Ge", "2b", 0, 0.5, 0.5], ["Ge", "4g", 0, 0.3007, 0]]}}, "notes_on_the_results": {"notes": ["The relaxed crystal is itself among the listed phases, one from Alexandria.", "No lower state came from starting with parallel spins."]}, "run_times": {"relaxation_and_ground_state": ["The learned potential PET-MAD, first guess at the structure, which DFT may not use (5 atoms): 13 s on 4 vCPUs (AMD EPYC).", "r²SCAN single point, 5 runs (5 atoms): from 8 s (96 k-points, spin-polarised) to 16 s (1,215 k-points) on 4 vCPUs (AMD EPYC), summing to 57 s.", "r²SCAN relaxation (5 atoms, 432 k-points, 5 steps): 13 s on 4 vCPUs (AMD EPYC).", "r²SCAN relaxation (5 atoms, 1,215 k-points, 4 steps): 12 s on 16 vCPUs (AMD EPYC).", "r²SCAN single point with band energies (5 atoms, 576 k-points, bands at 356 k-points): 21 s on 4 vCPUs (AMD EPYC).", "Together these used 10 vCPU-minutes."]}}